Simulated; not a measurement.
{"material": "GaN with La on 8.33% of the cation sites, as a (0001) film at -2% biaxial strain", "series": ["GaN with 4 X on cation sites, in a cell of 48 formula units, as a film at -2% strain: the element X changes", "Wurtzites with 4 La on cation sites, in a cell of 48 formula units, as a film at -2% strain: the host changes", "GaN with 4 La on cation sites, in a cell of 48 formula units, as a film: the strain changes", "GaN with n La on cation sites, in a cell of 48 formula units, as a film at -2% strain: the number n changes"], "method": "Plane-wave PAW DFT in our DFT code, with static nuclei, in a neutral periodic cell of 48 formula units, Ga44La4N48. Structures were searched with the learned potential PET-MAD, which also proposed the steps, and relaxed on r²SCAN+rVV10's forces at the k-point (¼, ¼, ¼). Values in r²SCAN, PBEsol and LDA are each relaxed again in that functional, on its own lattice, and HSE06's are single points on the r²SCAN+rVV10 structures. Energies, gaps and charges are taken on four k-points that include Γ, after a search for lower electronic states, which also tries spin in the main method, and in the others if the gap is narrow. A gap is between the last filled and the first empty level there, a defect's included. The smooth cutoff is centred at 570 eV, or 510 eV in HSE06. The film is a bulk cell with no surfaces, whose plane is held at this strain from the same composition's stress-free wurtzite phase (positive is tensile). Its height is free. The cations are in one fixed quasi-random arrangement. Coordinations are Hoppe's effective ones, with their weighted bond lengths. The layered structure is the wurtzite's own cell, relaxed with each column's mean buckling held at zero, so it needn't be a minimum. Two cells' levels are lined up by the mean electrostatic potential at their N atoms. There is no vibrational, surface or interface energy.", "known_errors": ["The checks against measurements give mean differences, for r²SCAN+rVV10 unless another method is named. Our marks were set beforehand. A value's is in brackets, and changes between compositions or stresses have to be within 50% of their size, with 80% going the right way.", "The lattice constant a, against AlScN and GaScN films: 0.8% off on 13 values (mark 1%); the changes are 31% off; 9 of 9 go the right way. This met our marks.", "The ratio c/a, against AlScN, AlBN, GaScN and ZnMgO films: 0.9% off on 20 values (mark 1.5%); the changes are 33% off; 12 of 12 go the right way. This met our marks.", "The HSE06 gap, against AlScN, AlBN, AlYN and ZnMgO films: 12% off on 13 values (mark 10%); the changes are 39% off; 7 of 8 go the right way. This missed our marks.", "The dopant's share past which rock salt is lower than wurtzite, against where it first appears in films: 33% off on 4 values (mark 25%). This missed our marks. It's 49% against 35 to 40% in AlScN, 37% against 58% in ZnMgO, and 19% against 30% in AlCrN.", "Other dopants weren't checked, nor the effects of vacancies or strain.", "VASP's r²SCAN+rVV10 differs by 1% on 7 energies (of 339 meV per formula unit on average).", "In undoped crystals, on 33 energies (of 350 meV per formula unit on average), the differences from the RPA are 3% for r²SCAN+rVV10, 5% for r²SCAN, 9% for PBEsol, 6% for LDA and 4% for HSE06.", "A doped cell's stress-free phases are searched twice, the second time harder. So a lower form may remain.", "Another quasi-random arrangement of the dopants changed 36 energies between phases by 5% on average, and 27 meV per formula unit at most."], "energy_over_the_wurtzite_phase_meV_per_formula_unit": {"layered hexagonal (held flat)": {"r²SCAN+rVV10": 552.0, "r²SCAN": 526.5, "PBEsol": 521.8, "LDA": 552.4, "HSE06": 533.0, "methods_agree_on_the_sign": "yes"}}, "lowest_of_these": {"r²SCAN+rVV10": "wurtzite", "r²SCAN": "wurtzite", "PBEsol": "wurtzite", "LDA": "wurtzite", "HSE06": "wurtzite"}, "changes": {"from": "GaN with La on 8.33% of the cation sites, as a (0001) film at 0% biaxial strain", "the layered hexagonal (held flat) phase's energy over the wurtzite phase's, in meV per formula unit": {"r²SCAN+rVV10": 44.3, "r²SCAN": 34.1, "PBEsol": 41.8, "LDA": 45.5, "HSE06": 32.7, "methods_agree_on_the_sign": "yes"}, "the wurtzite phase's gap, in eV": {"r²SCAN+rVV10": 0.07, "r²SCAN": 0.07, "PBEsol": 0.06, "LDA": 0.06, "HSE06": 0.07, "methods_agree_on_the_sign": "yes"}, "the wurtzite phase's last filled and first empty levels, in eV": {"HSE06": [0.04, 0.12]}}, "phases": {"wurtzite": {"search": "PET-MAD relaxed 17 starts, of which 17 kept this phase, and r²SCAN+rVV10 refined 1.", "r²SCAN+rVV10": {"a_A": 3.183, "c_A": 5.316, "c_over_a": 1.67, "mean_u": 0.3728, "least_and_most_buckling_of_a_column_A": [0.48, 0.76], "volume_per_cation_site_A3": 23.33, "by_element": {"Ga": {"coordination": 4.0, "bond_A": 1.938, "bader_charge_e": 1.65}, "La": {"coordination": 4.0, "bond_A": 2.304, "bader_charge_e": 1.84}, "N": {"coordination": 3.8, "bond_A": 1.943, "bader_charge_e": -1.67}}, "mean_stress_in_the_plane_GPa": -7.9}, "r²SCAN": {"a_A": 3.191, "c_A": 5.326}, "PBEsol": {"a_A": 3.188, "c_A": 5.322}, "LDA": {"a_A": 3.158, "c_A": 5.276}, "gap_eV": {"r²SCAN+rVV10": 1.95, "r²SCAN": 1.95, "PBEsol": 1.49, "LDA": 1.67, "HSE06": 2.87}}, "layered hexagonal (held flat)": {"r²SCAN+rVV10": {"a_A": 3.183, "c_A": 5.83, "c_over_a": 1.832, "mean_u": 0.5, "least_and_most_buckling_of_a_column_A": [0.0, 0.0], "volume_per_cation_site_A3": 25.58, "by_element": {"Ga": {"coordination": 3.2, "bond_A": 1.864, "bader_charge_e": 1.63}, "La": {"coordination": 3.5, "bond_A": 2.312, "bader_charge_e": 1.87}, "N": {"coordination": 3.0, "bond_A": 1.864, "bader_charge_e": -1.65}}, "mean_stress_in_the_plane_GPa": -10.5}, "r²SCAN": {"a_A": 3.191, "c_A": 5.947}, "PBEsol": {"a_A": 3.188, "c_A": 5.841}, "LDA": {"a_A": 3.158, "c_A": 5.753}, "gap_eV": {"r²SCAN+rVV10": 1.48, "r²SCAN": 1.5, "PBEsol": 1.1, "LDA": 1.22, "HSE06": 2.26}, "last_filled_and_first_empty_levels'_shifts_from_the_wurtzite_phase_eV": {"HSE06": [0.14, -0.47]}}}, "r²SCAN+rVV10_structure_of_the_wurtzite_phase": {"cell_A": [[9.55, 0.0, 0.0], [0.0, 11.028, 0.0], [0.0, 0.0, 10.631]], "fractional_positions": {"Ga": "0.9977 0.0033 0.9998; 0.1635 0.2511 0.9981; 0.0022 0.1682 0.2493; 0.1571 0.4161 0.2447; 0.9933 0.9990 0.4985; 0.1573 0.2523 0.4979; 0.9989 0.1671 0.7479; 0.1617 0.4179 0.7572; 0.9961 0.5014 0.9996; 0.1626 0.7499 0.0015; 0.0024 0.6681 0.2484; 0.1595 0.9165 0.2433; 0.9917 0.4982 0.5003; 0.1568 0.7551 0.4977; 0.0021 0.6639 0.7495; 0.1585 0.9138 0.7592; 0.3312 0.0008 0.0000; 0.5002 0.2455 0.0098; 0.3275 0.1739 0.2447; 0.5083 0.4073 0.2431; 0.5096 0.2446 0.4883; 0.3280 0.1586 0.7547; 0.3279 0.5043 0.0132; 0.4956 0.7528 0.9926; 0.3274 0.6807 0.2469; 0.5000 0.9228 0.2393; 0.5059 0.7548 0.5105; 0.3257 0.6721 0.7559; 0.5016 0.9162 0.7590; 0.6692 0.0020 0.9979; 0.8328 0.2496 0.9979; 0.6721 0.1628 0.2485; 0.8377 0.4096 0.2506; 0.6775 0.9945 0.4958; 0.8335 0.2480 0.4977; 0.6677 0.1546 0.7433; 0.8413 0.4146 0.7506; 0.6705 0.4989 0.0047; 0.8384 0.7542 0.9935; 0.8411 0.9222 0.2470; 0.6804 0.4962 0.5064; 0.8379 0.7505 0.5101; 0.6725 0.6699 0.7492; 0.8372 0.9176 0.7501", "La": "0.3388 0.0008 0.4996; 0.5044 0.4014 0.7625; 0.3319 0.5012 0.4849; 0.6643 0.6751 0.2584", "N": "0.0012 0.0074 0.1824; 0.1629 0.2531 0.1801; 0.9975 0.1625 0.4356; 0.1327 0.4060 0.4229; 0.0008 0.0020 0.6850; 0.1673 0.2508 0.6867; 0.9988 0.1679 0.9325; 0.1642 0.4182 0.9428; 0.9953 0.5029 0.1832; 0.1618 0.7509 0.1833; 0.9965 0.6625 0.4360; 0.1395 0.9107 0.4233; 0.0018 0.4984 0.6857; 0.1622 0.7532 0.6848; 0.0005 0.6653 0.9329; 0.1620 0.9164 0.9434; 0.3281 0.0055 0.1902; 0.5027 0.2404 0.1895; 0.3294 0.1995 0.4225; 0.5352 0.4053 0.4277; 0.3276 0.9914 0.7181; 0.4956 0.2099 0.6663; 0.3327 0.1701 0.9394; 0.4949 0.4171 0.9769; 0.3329 0.5040 0.2043; 0.4741 0.7662 0.1683; 0.3346 0.7053 0.4285; 0.5338 0.9031 0.4184; 0.3155 0.5102 0.7027; 0.4975 0.7507 0.6956; 0.3285 0.6678 0.9396; 0.5019 0.9210 0.9403; 0.6717 0.9996 0.1811; 0.8365 0.2461 0.1837; 0.6743 0.1582 0.4321; 0.8352 0.4122 0.4350; 0.6690 0.9901 0.6829; 0.8303 0.2483 0.6843; 0.6645 0.1689 0.9313; 0.8329 0.4150 0.9343; 0.6748 0.4801 0.1817; 0.8590 0.7651 0.1728; 0.6692 0.6644 0.4746; 0.8369 0.9106 0.4335; 0.6908 0.5079 0.6863; 0.8405 0.7532 0.6930; 0.6670 0.6671 0.9395; 0.8339 0.9207 0.9328"}}, "run_times": ["one phase's search with PET-MAD, and its r²SCAN+rVV10 relaxations in our DFT code (96 atoms): 190 s on 4 vCPUs (AMD EPYC).", "one phase's search with PET-MAD, and its r²SCAN+rVV10 relaxations in our DFT code (96 atoms): 157 s on 8 vCPUs (AMD EPYC).", "one phase's r²SCAN+rVV10 relaxations in our DFT code as a clamped film, with starts and steps from PET-MAD (96 atoms): 191 s on 8 vCPUs (AMD EPYC).", "one route's r²SCAN+rVV10 relaxations and elastic bands in our DFT code, with starts and steps from PET-MAD (96 atoms): 1,158 s on 8 vCPUs (Intel Xeon).", "r²SCAN+rVV10 single points in our DFT code, with a search for lower electronic states and Bader charges (96 atoms): 1,502 s on 8 vCPUs (Intel Xeon).", "the phases, bands and saddle relaxed again in r²SCAN, in our DFT code, with steps from PET-MAD (96 atoms): 1,600 s on 8 vCPUs (Intel Xeon).", "r²SCAN single points in our DFT code, with a search for lower electronic states (96 atoms): 89 s on 8 vCPUs (AMD EPYC).", "the phases, bands and saddle relaxed again in PBEsol, in our DFT code, with steps from PET-MAD (96 atoms): 2,794 s on 8 vCPUs (Intel Xeon).", "PBEsol single points in our DFT code, with a search for lower electronic states (96 atoms): 66 s on 8 vCPUs (AMD EPYC).", "the phases, bands and saddle relaxed again in LDA, in our DFT code, with steps from PET-MAD (96 atoms): 514 s on 8 vCPUs (AMD EPYC).", "LDA single points in our DFT code, with a search for lower electronic states (96 atoms): 95 s on 8 vCPUs (Intel Xeon).", "HSE06 single points in our DFT code, with a search for lower electronic states (96 atoms): 1,232 s on 16 vCPUs (Intel Xeon)."]}